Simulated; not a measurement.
{"formula": "CaLaY2Se4", "space_group": "P2/m", "property": "plasma frequency and Fermi velocity", "method": {"name": "r²SCAN+rVV10", "program": "The DFT code and BoltzTraP2 26.3.1", "known_error": "In our tests on 28 metals, its plasma frequencies missed the measured ones by 13% in the median and were mostly too high, most of all in the magnets Fe and FeSn, at 1.7 and 2.6 times the measured."}, "notes": ["BoltzTraP2 interpolated the bands from 16930 irreducible k-points. The sums over the Fermi surface are at 300 K, without spin–orbit coupling. The plasma frequency is Drude's, unscreened. All electrons are taken to have one mean free path λ, which isn't calculated. Correlations that make electrons heavier are left out."], "structure": {"cell": {"a": 7.19, "b": 4.124, "c": 7.193, "beta": 109.19}, "sites": [["Ca", "1a", 0, 0, 0], ["La", "1f", 0, 0.5, 0.5], ["Y", "1e", 0.5, 0.5, 0], ["Y", "1g", 0.5, 0, 0.5], ["Se", "2m", 0.263, 0, 0.7618], ["Se", "2n", 0.2585, 0.5, 0.2462]], "relaxed_in": "r²SCAN+rVV10", "starting_structure": "a calculated one from the Alexandria database"}, "values": {"plasma_frequency_eV": 4.41, "rms_fermi_velocity_1e5_m_per_s": 6.69, "resistivity_times_mean_free_path_1e-16_ohm_m2": 17.7, "lowest_plasma_frequency_eV": 4.2, "highest_plasma_frequency_eV": 4.72, "resistivity_times_mean_free_path_along_best_axis_1e-16_ohm_m2": 15.8, "resistivity_times_mean_free_path_along_worst_axis_1e-16_ohm_m2": 19.2}, "ground_state": {"method": "r²SCAN+rVV10", "program": "dft", "energy_above_hull_meV_per_atom": 22, "magnetic_order": "none"}, "notes_on_the_results": {"notes": ["The plasma frequency is 4.72 eV along b, 4.30 at 18° from c and 4.20 at 18° from the normal to the bc plane, with a root mean square of 4.41. On their own k-mesh, these sums have 0.42 states per eV and atom at the Fermi level.", "The resistivity times λ is 15.8 × 10⁻¹⁶ Ω m² along b, 18.5 at 12° from c and 19.2 at 12° from the normal to the bc plane, with a harmonic mean of 17.7."]}, "run_times": {"this_property": ["r²SCAN+rVV10 single point with band energies, 19 runs (8 atoms, 240 k-points): from 10 s (bands at 113 k-points) to 56 s (bands at 2,418 k-points) on 16 vCPUs (AMD EPYC), summing to 11 min.", "BoltzTraP2, band interpolation and Boltzmann transport, 4 runs (8 atoms, 4 bands): from 7 s (113 irreducible k-points) to 28 s (2,124 irreducible k-points) on 4 vCPUs (AMD EPYC), summing to 50 s.", "BoltzTraP2, band interpolation and Boltzmann transport, 2 runs (8 atoms, 4 bands): 1.9 min (5,832 irreducible k-points) and 18 min (16,930 irreducible k-points) on 32 vCPUs (AMD EPYC).", "Together these used 13 vCPU-hours."]}}